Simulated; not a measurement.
{"formula": "WP2O7", "space_group": "Pa-3", "property": "altermagnetism and spin splitting", "method": {"name": "r²SCAN+U (U = 3 eV on W)", "program": "dft", "known_error": "Its classing of a given order agreed with a second analysis for all 137 antiferromagnets in our tests, and r²SCAN overstated the largest splitting by 40% in the one metal that we set against photoemission (Yang et al., arXiv:2405.12575)."}, "notes": ["These values belong to the calculated collinear order, which may well not be the real one, and another order would have others.", "A mean splitting is over a k-mesh with points where symmetry allows no splitting, which in our tests made it typically 5% too low, and can hide most of a small one.", "The remaining notes are on the crystal's structure and ground state.", "A real form can lie above another if it is made at high pressure or temperature. DFT can also misrank two forms, as r²SCAN puts rutile above anatase, and hcp Co above bcc.", "The gap in r²SCAN+U may be too narrow, but a U on Mo or W can also open a gap in a crystal that is really a metal.", "The magnetic orders were compared without spin–orbit coupling, which is strong on W, and can change which is lowest.", "r²SCAN+U can choose the wrong magnetic order, or give one to a crystal that really has none."], "caution": "Some of these results are doubtful; see the notes after them.", "values": {"is_altermagnet": true, "largest_spin_moment_within_a_sphere_μB": 0.96, "wave_type": "d", "mean_splitting_in_the_top_1_eV_of_filled_states_eV": 0.003, "mean_splitting_in_the_bottom_1_eV_of_empty_states_eV": 0.007, "largest_splitting_in_those_filled_states_eV": 0.022, "is_clearly_below_other_sorts_of_order": false, "best_other_order_less_best_altermagnet_meV_per_magnetic_atom": -0.4}, "structure": {"cell": {"a": 8.292}, "sites": [["W", "4a", 0, 0, 0], ["P", "8c", 0.39, 0.39, 0.39], ["O", "4b", 0.5, 0.5, 0.5], ["O", "24d", 0.0547, 0.7183, 0.4094]], "relaxed_in": "r²SCAN+U (U = 3 eV on W)", "starting_structure": "a calculated one from the Materials Project"}, "ground_state": {"method": "r²SCAN+U", "program": "dft", "energy_above_hull_meV_per_atom": 38, "magnetic_order": "antiferromagnetic"}, "notes_on_the_results": {"notes": ["In the calculated order, spins are opposed in 2/3 of the W–W pairs at 5.86 Å and in none at 8.29 Å. The real crystal's pattern can be another.", "It is an altermagnet, of d-wave type. No translation or inversion takes one spin's atoms to the other's, but a twofold screw rotation does. So the two spins' bands are split, with a sign that changes across two surfaces through Γ. Of the orders that were searched, the best that isn't an altermagnet lies within 0.5 meV per W of it, which is too close to rank. That compares the best order of each sort on the structure and k-points of the search's rougher runs, and so leaves out what each gains by relaxing. An order that alternates from cell to cell is no altermagnet. For each of the 7 distinct ways to double the cell, the one that is most like this order was also run, with no atom moved from this order's own relaxed structure. The lowest of those, which alternates across the (111) planes, lies within 0.5 meV per W of it, which is too close to rank. The energy that is given for the best other order counts the lowest of the doubled cells too.", "The splittings leave out spin–orbit coupling, and are between each band and the same band of the other spin at its k-point. The largest splitting found in the top 1 eV of the filled states is 0.022 eV, between −0.26 and −0.24 eV from the valence top, at a point near k = (0.4, 0.2, 0). Bands are paired in order of energy, which understates a splitting where they cross. Here k is in the reciprocal axes of the conventional cell. Spin–orbit coupling can quench or turn the moments of W, so the real order is unsure.", "The remaining notes are on the crystal's structure and ground state.", "The crystal lies 38 meV per atom above another structure of this formula, one from the Materials Project in space group P2_1."]}, "run_times": {"this_property": ["r²SCAN+U single point, 8 runs (spin-polarised): from 19 s to 57 s (both of those: 80 atoms, 16 k-points) on 16 vCPUs (AMD EPYC), summing to 5.5 min."]}}